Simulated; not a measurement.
{"formula": "LiPuO3", "space_group": "Pnma", "property": "relaxed structure and formation energy", "method": {"name": "r²SCAN", "program": "dft", "known_error": "On compounds of Pa to Cm in our tests, with or without rVV10, it missed over 50 measured formation enthalpies by 0.07 to 0.08 eV per atom and 147 volumes by 2.2% on average."}, "notes": ["The values with spin–orbit coupling rest on a further run, with no atom moved and the spins started along c. All the others leave it out. With Pa to Cm we haven't tested the coupling's effect on the formation energy against measurement, and it can differ much between functionals and between programs.", "The hull is built from a list of measured and predicted phases of these elements, in the same method. Most of those were relaxed by a learned potential and then loosely by DFT, which in a few left the potential's cell as it was.", "In our tests the cohesive energies of Th to Cm missed by up to 1 eV per atom.", "The density takes Pu's mass number as 244.", "A label such as O1 counts that element's sites, in the structure's order.", "The formation energy is relative to bcc Li, distorted δ-Pu (not its usual form, antiferromagnetic in r²SCAN, unlike the real metal) and O₂ molecules.", "A partly filled 5f shell has several states in r²SCAN, and a calculation can end in one that is up to 0.1 eV per atom above the lowest, with another gap and another ranking of the magnetic orders.", "The moments on plutonium are the spins alone, without the orbital moment, which opposes the spin and is usually as large or larger. The real moments on plutonium, and their order, may be quite different, or they may vanish.", "Plutonium has no stable isotope, so this crystal is radioactive.", "r²SCAN can choose the wrong magnetic order, or give one to a crystal that really has none."], "caution": "Some of these results are doubtful; see the notes after them.", "structure": {"cell": {"a": 5.734, "b": 8.053, "c": 5.452}, "sites": [["Li", "4c", -0.0358, 0.25, 0.4898], ["Pu", "4a", 0, 0, 0], ["O", "4c", 0.4505, 0.25, 0.3703], ["O", "8d", 0.1923, 0.5692, 0.3374]], "relaxed_in": "r²SCAN", "before_relaxation": {"source": "a calculated one from the Open Quantum Materials Database", "left_out_as_compressed": true, "compared_with": "the relaxed cell, which is over 3% larger"}}, "values": {"formation_energy_eV_per_atom": -2.767, "energy_above_hull_meV_per_atom": 92, "cohesive_energy_eV_per_atom": 5.43, "band_gap_eV": 0.56, "gap_is_direct": true, "least_direct_gap_eV": 0.56, "density_g_per_cm3": 7.89, "volume_Å3_per_atom": 12.59, "magnetic_order": "ferromagnetic", "kind_of_order_is_decided_in_this_method": true, "net_moment_μB_per_formula_unit": 3.0, "formation_energy_with_spin_orbit_eV_per_atom": -2.839, "band_gap_with_spin_orbit_eV": 0.61, "dimensions_of_bonding": 3, "is_polar": false, "nearest_neighbours_Å": {"Li–O": 1.95, "Pu–O": 2.05}, "neighbours": {"Li": "3 O (2 at 1.95 and 1 at 1.96 Å) [LiO₃, with angles of 96 and 118°]", "Pu": "6 O (2 at 2.05, 2 at 2.15 and 2 at 2.22 Å) [PuO₆ octahedron]", "O1": "1 Li at 1.96 Å and 2 Pu at 2.15 Å", "O2": "1 Li at 1.95 Å and 2 Pu at 2.05 and 2.22 Å"}, "shortest_distances_of_other_pairs_Å": {"Li–Pu": 3.34, "Li–Li": 3.88, "Pu–Pu": 3.96}, "lowest_mixture_of_other_formulas": [{"formula": "Li2PuO4", "space_group": "Pnma", "share_of_atoms": 0.7, "formation_energy_eV_per_atom": -2.549, "structure_is_by_analogy": true}, {"formula": "PuO2", "space_group": "Fm-3m", "share_of_atoms": 0.3, "formation_energy_eV_per_atom": -3.581, "structure_is_from": "the Materials Project"}], "energy_above_that_mixture_meV_per_atom": 92}, "notes_on_the_results": {"notes": ["DFT reaches this structure both by itself and after a learned potential has taken the relaxation's first steps. No distortion of lower symmetry was looked for, except any that an order of spins or orbitals brings, so the crystal may be unstable against one.", "Through its 3 O, Li shares corners with 6 Pu. Through its 6 O, Pu shares corners with 6 Li and 6 Pu (Pu–O–Pu 136 to 139°).", "Another structure of this formula, one built by analogy with a form of LiUO₃, in space group R3c, lies 19 meV per atom below the crystal. That structure has a formation energy of −2.785 eV per atom and 12.4 Å³ per atom, and is listed with 10 atoms in its primitive cell. On its own mesh of k-points, that structure's gap is 0.7 eV in r²SCAN (a full calculation may find another magnetic order, and a gap that differs by about 1 eV).", "The gap depends on the magnetic order: on the k-points of the final runs in r²SCAN, an order with opposed spins at +17.2 meV per Pu has a gap about 0.4 eV wider than the given order's.", "The band gap is direct, at Γ. Both edges of the gap belong to the majority spin. r²SCAN puts the filled 5f levels of plutonium too high and the empty ones too low, so the real gap may be much wider than r²SCAN's, as it was by 1.5 to 2 eV in our tests of three dioxides.", "Spin–orbit coupling changes the gap by at most a third, and on average narrows the direct gaps by under a third of the least one, so the bands are taken not to be inverted by it."]}, "run_times": {"relaxation_and_ground_state": ["The learned potential PET-OMat, first guess at the structure, which DFT may not use (20 atoms): 13 s on 4 vCPUs (AMD EPYC).", "r²SCAN single point, 7 runs (20 atoms): from 53 s (75 k-points, light settings) to 2.5 min (64 k-points, spin-polarised, light settings) on 4 vCPUs (Intel Xeon), summing to 11 min.", "r²SCAN single point, 40 runs (spin-polarised): from 22 s (20 atoms, 75 k-points, light settings) to 8.8 min (80 atoms, 48 k-points) on 16 vCPUs, summing to 66 min.", "r²SCAN relaxation, 4 runs (spin-polarised): from 69 s (20 atoms, 36 k-points, 10 steps) to 18 min (80 atoms, 48 k-points, 4 steps) on 16 vCPUs, summing to 26 min.", "r²SCAN single point with band energies, 3 runs (20 atoms, spin-polarised): from 25 s (75 k-points, bands at 16 k-points) to 67 s (192 k-points, bands at 116 k-points) on 16 vCPUs (AMD EPYC), summing to 2.4 min.", "r²SCAN+SOC single point with band energies, 2 runs (20 atoms, 75 k-points): 2.0 min (bands at 16 k-points) and 4.5 min (with a search for the band edges over many further k-points) on 16 vCPUs (AMD EPYC).", "Together these used 28 vCPU-hours."]}}